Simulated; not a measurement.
{"formula": "BaGd2O4", "space_group": "Fd-3m", "property": "electric field gradients and quadrupole couplings", "method": {"name": "r²SCAN", "program": "dft", "known_error": "In our tests on 74 crystals, none a known magnet or with a U, 83 quadrupole couplings lay typically 10% from the measured ones, but small ones can be far off, and in four salts with nearly degenerate d orbitals Fe's Mössbauer splittings were mostly 1.6 to 3 times too large."}, "notes": ["The gradients are for atoms at rest. Vzz is the tensor's principal value of largest size. A coupling is the size of eQVzz/h, for the isotope's tabulated quadrupole moment Q (Stone, IAEA, INDC(NDS)-0833, 2021).", "Spin–orbit coupling is left out, which can move the gradients at and beside Gd. In our tests it moved some heavy elements' by next to nothing, and Bi's in Bi₂Se₃ by over half.", "The gradient at Gd is less sure than the known error says: in our tests on three metals, Gd's was 0.4 to 1.6 times the measured one.", "The gradients are those of the magnetic state, whose order, uneven filling of the orbitals or slight distortion can give a site a gradient or an asymmetry that the structure's symmetry forbids. Where it makes a site's atoms differ, the largest is given. An NQR line leaves out the hyperfine field of that order, which would split it.", "The remaining notes are on the crystal's structure and ground state.", "The gap in r²SCAN is typically 20 to 30% too narrow, by our tests.", "r²SCAN can choose the wrong magnetic order, or give one to a crystal that really has none."], "caution": "The crystal's structure or ground state is in some doubt; see the notes after the results.", "values": {"sites": {"Ba": {"Vzz_1e21_V_per_m2": 0.0}, "Gd": {"Vzz_1e21_V_per_m2": -22.2, "asymmetry": 0.0, "isotope": "155Gd", "quadrupole_coupling_size_MHz": 683, "highest_NQR_line_MHz": 341}, "O": {"Vzz_1e21_V_per_m2": -2.11, "asymmetry": 0.01, "Vzz_axis": "along ⟨111⟩ (towards a neighbouring Ba)", "isotope": "17O", "quadrupole_coupling_size_MHz": 1.3, "highest_NQR_line_MHz": 0.391}}}, "structure": {"origin_choice": 2, "cell": {"a": 10.088}, "sites": [["Ba", "8a", 0.125, 0.125, 0.125], ["Gd", "16d", 0.5, 0.5, 0.5], ["O", "32e", 0.2698, 0.2698, 0.2698]], "relaxed_in": "r²SCAN", "starting_structure": "a calculated one from the Open Quantum Materials Database"}, "ground_state": {"method": "r²SCAN", "program": "dft", "energy_above_hull_meV_per_atom": 28, "magnetic_order": "antiferromagnetic"}, "notes_on_the_results": {"notes": ["Among the atoms of O, Vzz lies along 4 different directions.", "By Löwdin's projections, O's p orbital along the axis of Vzz holds 1.68 electrons, and the two across it 1.66 each on average. These counts move charge from anions to cations, so they compare only between sites with like neighbours, and to about 0.03 electron. In our tests an imbalance of under 0.2 electron followed the gradient poorly.", "The remaining notes are on the crystal's structure and ground state.", "The crystal lies 28 meV per atom above another structure of this formula, one from the Materials Project in space group Pnma."]}, "run_times": {"this_property": ["r²SCAN single point with electric field gradients (14 atoms, 6×6×6 k-mesh, spin-polarised): 26 s on 16 vCPUs (AMD EPYC).", "r²SCAN single point (14 atoms, 6×6×6 k-mesh, spin-polarised): 31 s on 16 vCPUs (AMD EPYC).", "Together these used 15 vCPU-minutes."]}}